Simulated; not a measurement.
{"formula": "Zr2AlSb3", "space_group": "P-4m2", "property": "Mössbauer parameters", "of": {"nucleus": "121Sb"}, "method": {"name": "r²SCAN", "program": "dft", "known_error": "In our tests its isomer shifts missed 16 measured ones by 0.5 mm/s on average, and its quadrupole couplings missed 83 measured ones of various elements, three of them Sb's, by 10% in the median."}, "notes": ["The parameters are for atoms at rest. Velocities are for the γ ray of 37.13 keV. The coupling is eQVzz, for the ground level's tabulated quadrupole moment Q of −543 mb (Stone, IAEA, INDC(NDS)-0833, 2021). A site's number counts its element's sites in the structure's order.", "The isomer shift is against InSb, from the density at the nucleus by a straight line that is fitted to the measured shifts of 16 sites. In our tests that line put InSb itself at +0.47 mm/s, and not at zero. How well it ranks similar crystals hasn't been tested.", "Spin–orbit coupling is left out, which can move the gradients at and beside Sb. In our tests it moved some heavy elements' by next to nothing, and Bi's in Bi₂Se₃ by over half."], "structure": {"cell": {"a": 3.939, "c": 8.789}, "sites": [["Zr", "2g", 0, 0.5, 0.2627], ["Al", "1a", 0, 0, 0], ["Sb", "1b", 0.5, 0.5, 0], ["Sb", "2g", 0, 0.5, 0.6173]], "relaxed_in": "r²SCAN", "starting_structure": "a calculated one, made by putting other elements into a structure from the Materials Project or the Crystallography Open Database and relaxing it with the learned potential PET-OMat"}, "values": {"sites": {"Sb1": {"isomer_shift_mm_per_s": 1.54, "quadrupole_coupling_mm_per_s": 6.5, "Vzz_1e21_V_per_m2": -14.8, "asymmetry": 0, "Vzz_axis": "along c"}, "Sb2": {"isomer_shift_mm_per_s": 0.41, "quadrupole_coupling_mm_per_s": -3.38, "Vzz_1e21_V_per_m2": 7.71, "asymmetry": 0.48, "Vzz_axis": "along c (towards a neighbouring Zr)"}}, "mean_isomer_shift_mm_per_s": 0.79}, "ground_state": {"method": "r²SCAN", "program": "dft", "energy_above_hull_meV_per_atom": 0, "magnetic_order": "none"}, "notes_on_the_results": {"notes": ["By Löwdin's projections, Sb1's valence shell holds 1.41 s and 3.51 p electrons, of which the p orbital along the axis of Vzz holds 1.30 electrons, and the two across it 1.10 each on average; Sb2's valence shell holds 1.60 s and 3.52 p electrons, of which the p orbital along the axis of Vzz holds 1.14 electrons, and the two across it 1.19 each on average. These counts move charge from anions to cations, so they compare only between sites with like neighbours, and to about 0.03 electron. In our tests such counts followed large changes of a gradient, but not always those of about 10%. In a few test crystals an s electron was worth about −19 mm/s of shift, and a p electron +1."]}, "run_times": {"this_property": ["r²SCAN single point with electric field gradients (6 atoms, 2,890 k-points): 15 s on 16 vCPUs (AMD EPYC).", "r²SCAN single point with electric field gradients (6 atoms, 1,280 k-points): 22 s on 4 vCPUs (AMD EPYC).", "r²SCAN single point (6 atoms, 648 k-points): 19 s on 4 vCPUs (AMD EPYC).", "Together these used 6.7 vCPU-minutes."]}}